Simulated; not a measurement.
{"material": "amorphous SiO₂/largely crystalline HfO₂ with an oxide layer of 50% Ce and 50% Gd", "family": "dipole layers between amorphous silica and largely crystalline hafnia", "design": {"dopant": "Ce", "codopant": "Gd", "share": 50}, "added_cations_1e14_per_cm2": {"Ce": 3.63, "Gd": 3.63}, "method": "Learned potentials made this structure. NEP89 quenched the two films, and PET-MAD relaxed them, and then, with every mass set to 25 u, melted the middle of the stack at 5000 K, held it at 3200 K for 4.5 ps, cooled it to 1400 K in 9 ps and then to 100 K, and relaxed it. r²SCAN in VASP at 420 eV (PAW, Γ point, dipole correction) then relaxed it for up to 12 steps, towards 0.12 eV/Å. Atoms tagged 0 stayed where the potentials put them, and those tagged 2 moved as one body. A threshold shift is the vacuum step of a blank, which is the same stack with a layer of HfO₂, less this stack's. The learned potential is poor for open 4f shells, so it melted Y in place of Gd, and only the DFT relaxation tells the two apart. There Gd is trivalent, with its 4f electrons held in the core, so their levels are left out of the gap. Our DFT code has no PAW file of Eu, Gd or Yb with 4f in the core, so VASP calculated these cells. The undoped ones are our DFT code's.", "check_against_measurements": "This method missed its check: for six elements, differences between mean shifts were 0.32 V off, where 0.25 was allowed and predicting no change gives 0.44. That supports a large change's direction, and not its size. The other quantities are unchecked. No measured shift was compared for Ce. Measured with Gd alone, in other stacks: about −0.35 V from a cap of unknown dose, though +0.11 V without the gate's silicon overlayer (Caraveo-Frescas et al., Applied Physics Letters, 2012).", "limits": "There is no silicon channel, gate metal or fixed charge, and the layer was put at the interface by hand. The potentials have no explicit long-range electrostatics. PET-MAD's energies favour large dipoles more than r²SCAN's do, so it probably exaggerates differences between layers. The slab's free faces can set its gap. The melt's height is fixed by an assumed volume for each oxide, which the added thickness mostly repeats.", "note": "This is one small glass. Its step scatters from glass to glass by 0.6 to 1.2 V, depending on the layer, so only the mean of many is a prediction. A state's shares are of its weight inside VASP's PAW spheres, and another division would give other shares.", "zero_of_the_shifts": "The blank only adds HfO₂ to HfO₂, which should shift nothing, yet its vacuum step lies 0.26 ± 0.05 V from that of the stack with no layer, for an unknown cause. So the zero of these shifts is unsure by about that much, and those from the blank were mostly more negative than the measured ones.", "threshold_shift_of_all_cells_V": {"mean": -0.372, "standard_error": 0.061, "cells": 125, "mean_from_the_stack_with_no_layer": -0.116}, "r2SCAN": {"vacuum_step_hafnia_less_silica_eV": -0.316, "slab_gap_eV": 1.803, "highest_filled_state_shares": {"O": 0.81, "Si": 0.0, "Hf": 0.02, "Gd": 0.04, "Ce": 0.13}, "lowest_empty_state_shares": {"O": 0.01, "Si": 0.0, "Hf": 0.0, "Gd": 0.0, "Ce": 0.98}, "threshold_shift_V": -0.48, "largest_force_left_eV_per_angstrom": 0.191, "dopants": {"Ce": {"effective_coordination_number": 4.85, "oxygen_bond_angstrom": 2.211, "share_of_its_oxygens_on_Si": 0.3, "share_of_its_oxygens_on_Hf": 0.5}, "Gd": {"effective_coordination_number": 5.38, "oxygen_bond_angstrom": 2.308, "share_of_its_oxygens_on_Si": 0.3, "share_of_its_oxygens_on_Hf": 0.5}}, "Si_O_Si_bridges": 43, "oxygens_on_one_Si": 10, "O_O_bonds": 0}, "structure_from_the_learned_potentials": {"cell_angstrom": [10.5, 10.5, 29.0], "elements": "O Si O O Si O O O Si O O O Si Si O O Si O O Si Si Si O O O O O O O Si Si O O Si O Si Si O Si O O O O O O O Si O O Si O Si O Si O Si O O O Si O O O Si O O Si Si O O O O O O Hf O O Hf O Hf O Hf O O Hf O O O O O O Hf O O Hf Hf O O Hf O Hf O O O O O O Hf Hf Hf O Hf O Hf Hf O Hf O O O O Hf O O O Hf Hf O O Hf O O O Hf O O Hf O O O Hf O O O Gd O O O Gd O O O Ce O O O O O O Gd Gd O O Ce Ce Ce", "tags": "1110100111100111100000000110110111001101000010001111101001101001000010112221222212112121221121211111221121111122211211221122122112221211122212211111111111111111111111", "positions_angstrom": [[1.017, 9.738, 11.747], [0.667, 0.806, 11.775], [5.96, 6.132, 9.152], [5.727, 4.44, 7.259], [4.176, 8.356, 11.531], [9.86, 3.636, 5.86], [4.069, 10.345, 7.598], [7.762, 8.01, 10.573], [2.314, 9.384, 16.324], [7.138, 4.123, 9.799], [5.403, 7.804, 12.39], [3.89, 1.062, 5.256], [5.192, 7.603, 6.044], [6.143, 1.211, 10.827], [0.795, 5.285, 10.403], [3.129, 5.905, 9.19], [1.521, 6.294, 9.34], [2.062, 2.992, 5.608], [9.553, 6.292, 6.018], [6.739, 4.906, 8.417], [4.602, 10.347, 6.053], [10.162, 10.208, 6.486], [0.714, 2.523, 7.796], [4.682, 3.587, 5.172], [3.867, 2.398, 7.514], [8.483, 9.691, 12.919], [2.178, 1.457, 12.177], [0.279, 1.008, 5.688], [8.82, 2.213, 8.878], [8.574, 8.729, 9.278], [3.622, 2.554, 5.895], [1.234, 7.75, 10.028], [4.873, 1.784, 11.729], [7.965, 9.478, 11.465], [6.201, 0.14, 6.22], [4.479, 6.776, 8.887], [1.277, 8.138, 11.644], [0.463, 1.355, 10.26], [4.22, 1.172, 8.54], [3.185, 1.14, 9.778], [7.399, 4.626, 5.284], [4.439, 8.884, 5.346], [8.222, 4.952, 7.731], [5.248, 6.187, 5.249], [5.679, 1.348, 9.258], [1.017, 6.368, 7.725], [5.783, 4.693, 5.667], [9.318, 7.638, 8.353], [8.914, 5.56, 11.965], [10.28, 4.773, 11.63], [3.894, 9.943, 11.653], [3.485, 0.954, 11.369], [10.252, 1.316, 12.998], [8.778, 4.847, 6.184], [6.547, 10.199, 11.148], [7.301, 9.563, 6.723], [8.658, 9.953, 5.944], [0.383, 4.401, 13.085], [2.793, 7.704, 12.07], [10.303, 7.266, 7.109], [7.439, 2.084, 11.196], [10.142, 0.188, 8.04], [4.367, 7.405, 7.414], [8.299, 3.004, 10.183], [7.586, 9.566, 8.326], [0.325, 8.695, 6.455], [10.347, 1.604, 8.807], [0.586, 2.57, 6.18], [9.63, 3.468, 10.893], [6.732, 8.081, 6.321], [9.128, 9.856, 10.33], [4.455, 7.986, 9.964], [8.873, 9.461, 21.814], [5.374, 6.738, 22.013], [1.875, 8.212, 23.399], [5.504, 0.096, 17.97], [3.616, 1.816, 23.823], [0.121, 0.376, 22.293], [5.367, 4.208, 21.817], [0.121, 5.624, 22.3], [5.056, 2.436, 18.822], [5.376, 8.211, 23.404], [2.131, 7.835, 16.832], [0.195, 5.497, 20.247], [7.122, 0.374, 22.3], [4.868, 7.854, 18.706], [7.12, 1.814, 23.828], [7.451, 3.294, 19.092], [0.124, 9.507, 23.766], [1.872, 6.737, 22.011], [8.918, 0.678, 18.385], [8.932, 4.601, 19.646], [1.871, 1.488, 22.007], [5.247, 5.315, 18.086], [8.868, 2.96, 23.404], [1.817, 9.391, 19.657], [3.628, 10.315, 20.076], [5.832, 5.071, 13.288], [7.036, 1.514, 18.351], [4.852, 1.931, 16.045], [1.868, 2.96, 23.4], [7.127, 9.507, 23.776], [3.579, 5.096, 20.03], [10.342, 8.526, 18.701], [3.624, 7.068, 23.823], [3.332, 3.29, 13.98], [4.352, 6.624, 16.128], [5.498, 4.196, 19.652], [5.854, 0.013, 15.792], [3.512, 6.529, 18.006], [0.12, 1.813, 23.824], [3.622, 5.624, 22.298], [8.873, 6.738, 22.012], [8.56, 1.392, 14.519], [3.648, 1.447, 17.563], [8.871, 1.491, 22.011], [1.703, 4.154, 19.601], [10.335, 3.298, 18.978], [3.626, 9.51, 23.774], [0.125, 7.065, 23.827], [7.817, 3.25, 14.199], [8.957, 9.668, 19.634], [5.379, 9.458, 21.818], [5.372, 1.487, 22.014], [7.076, 5.514, 20.196], [8.875, 8.211, 23.401], [7.121, 5.623, 22.301], [2.145, 2.05, 16.307], [1.266, 9.648, 15.155], [3.621, 0.374, 22.297], [7.112, 4.256, 23.778], [1.878, 9.459, 21.813], [7.383, 1.317, 16.415], [5.368, 2.962, 23.402], [7.064, 0.317, 20.165], [0.233, 0.1, 20.229], [5.485, 9.442, 19.657], [8.862, 4.21, 21.82], [7.126, 7.064, 23.828], [1.868, 4.209, 21.817], [0.341, 6.849, 17.669], [0.114, 4.256, 23.774], [3.617, 4.259, 23.775], [2.0, 10.314, 17.755], [0.331, 1.672, 17.596], [2.322, 2.432, 18.845], [2.241, 7.547, 19.336], [10.061, 2.376, 15.593], [5.543, 2.948, 14.123], [6.458, 8.568, 16.009], [6.485, 0.844, 14.085], [3.805, 9.971, 16.024], [9.866, 8.606, 14.403], [1.746, 5.321, 17.9], [9.035, 5.962, 18.186], [10.081, 6.796, 15.822], [7.166, 5.743, 15.979], [0.239, 7.486, 12.66], [7.362, 8.464, 19.204], [6.907, 6.181, 11.728], [8.799, 5.213, 14.435], [7.732, 7.017, 13.716], [9.094, 10.116, 15.439], [5.692, 6.902, 14.608], [1.517, 2.715, 14.337], [6.882, 6.866, 17.696]]}, "structure_after_r2SCAN": {"cell_angstrom": [10.5, 10.5, 29.0], "elements": "O Si O O Si O O O Si O O O Si Si O O Si O O Si Si Si O O O O O O O Si Si O O Si O Si Si O Si O O O O O O O Si O O Si O Si O Si O Si O O O Si O O O Si O O Si Si O O O O O O Hf O O Hf O Hf O Hf O O Hf O O O O O O Hf O O Hf Hf O O Hf O Hf O O O O O O Hf Hf Hf O Hf O Hf Hf O Hf O O O O Hf O O O Hf Hf O O Hf O O O Hf O O Hf O O O Hf O O O Gd O O O Gd O O O Ce O O O O O O Gd Gd O O Ce Ce Ce", "tags": "1110100111100111100000000110110111001101000010001111101001101001000010112221222212112121221121211111221121111122211211221122122112221211122212211111111111111111111111", "positions_angstrom": [[1.089, 9.721, 11.638], [0.72, 0.777, 11.715], [5.972, 6.143, 9.13], [5.727, 4.44, 7.259], [4.202, 8.334, 11.512], [9.86, 3.636, 5.86], [4.069, 10.345, 7.598], [7.81, 8.017, 10.569], [2.668, 9.026, 15.901], [7.126, 4.091, 9.774], [5.463, 7.77, 12.295], [3.89, 1.062, 5.256], [5.192, 7.603, 6.044], [6.174, 1.157, 10.814], [0.869, 5.156, 10.254], [3.164, 5.863, 9.152], [1.562, 6.254, 9.298], [2.062, 2.992, 5.608], [9.553, 6.292, 6.018], [6.739, 4.906, 8.417], [4.602, 10.347, 6.053], [10.162, 10.208, 6.486], [0.714, 2.523, 7.796], [4.682, 3.587, 5.172], [3.867, 2.398, 7.514], [8.573, 9.657, 12.95], [2.217, 1.429, 12.162], [0.279, 1.008, 5.688], [8.804, 2.181, 8.832], [8.593, 8.747, 9.282], [3.622, 2.554, 5.895], [1.25, 7.674, 10.032], [4.91, 1.755, 11.707], [8.022, 9.449, 11.499], [6.201, 0.14, 6.22], [4.479, 6.776, 8.887], [1.309, 8.113, 11.635], [0.526, 1.352, 10.215], [4.22, 1.172, 8.54], [3.199, 1.129, 9.778], [7.399, 4.626, 5.284], [4.439, 8.884, 5.346], [8.222, 4.952, 7.731], [5.248, 6.187, 5.249], [5.69, 1.314, 9.248], [1.017, 6.368, 7.725], [5.783, 4.693, 5.667], [9.318, 7.638, 8.353], [9.034, 5.574, 11.77], [10.353, 4.727, 11.476], [3.947, 9.925, 11.646], [3.52, 0.927, 11.361], [10.262, 1.318, 12.864], [8.778, 4.847, 6.184], [6.601, 10.162, 11.154], [7.301, 9.563, 6.723], [8.658, 9.953, 5.944], [0.505, 4.402, 12.908], [2.826, 7.676, 12.051], [10.303, 7.266, 7.109], [7.457, 2.052, 11.159], [10.142, 0.188, 8.04], [4.367, 7.405, 7.414], [8.297, 2.973, 10.143], [7.586, 9.566, 8.326], [0.325, 8.695, 6.455], [10.347, 1.604, 8.807], [0.586, 2.57, 6.18], [9.65, 3.41, 10.816], [6.732, 8.081, 6.321], [9.156, 9.874, 10.336], [4.428, 8.002, 9.928], [9.055, 9.332, 21.45], [5.556, 6.609, 21.649], [2.056, 8.083, 23.035], [5.601, -0.056, 17.64], [3.798, 1.688, 23.459], [0.302, 0.247, 21.929], [5.549, 4.08, 21.453], [0.302, 5.496, 21.936], [5.196, 2.34, 18.455], [5.558, 8.083, 23.04], [2.323, 7.551, 16.508], [0.373, 5.353, 19.888], [7.304, 0.245, 21.936], [4.983, 7.724, 18.407], [7.302, 1.685, 23.464], [7.589, 3.148, 18.8], [0.306, 9.378, 23.402], [2.054, 6.609, 21.647], [8.972, 0.539, 18.095], [9.112, 4.412, 19.323], [2.052, 1.359, 21.643], [5.482, 5.202, 17.817], [9.05, 2.832, 23.04], [2.004, 9.286, 19.287], [3.796, 10.214, 19.747], [5.872, 5.04, 13.15], [7.121, 1.385, 18.063], [4.818, 1.58, 15.707], [2.05, 2.831, 23.036], [7.309, 9.379, 23.412], [3.747, 4.956, 19.687], [10.488, 8.465, 18.317], [3.805, 6.939, 23.459], [3.46, 3.39, 13.777], [4.442, 6.28, 15.875], [5.689, 4.061, 19.338], [5.962, -0.141, 15.491], [3.701, 6.321, 17.731], [0.302, 1.684, 23.46], [3.804, 5.496, 21.934], [9.055, 6.61, 21.648], [8.654, 1.419, 14.315], [3.723, 1.321, 17.367], [9.052, 1.362, 21.647], [1.85, 3.965, 19.281], [10.489, 3.142, 18.634], [3.808, 9.381, 23.41], [0.307, 6.937, 23.463], [7.922, 3.236, 13.928], [9.115, 9.55, 19.312], [5.561, 9.33, 21.454], [5.554, 1.358, 21.65], [7.268, 5.382, 19.852], [9.057, 8.083, 23.037], [7.303, 5.494, 21.937], [2.231, 1.912, 16.073], [1.544, 9.394, 14.821], [3.803, 0.245, 21.933], [7.293, 4.127, 23.414], [2.06, 9.33, 21.449], [7.459, 1.318, 16.138], [5.55, 2.833, 23.038], [7.188, 0.194, 19.841], [0.416, -0.038, 19.861], [5.636, 9.295, 19.327], [9.044, 4.082, 21.456], [7.307, 6.935, 23.464], [2.05, 4.08, 21.453], [0.576, 6.703, 17.523], [0.295, 4.127, 23.41], [3.799, 4.13, 23.411], [2.513, 10.014, 17.327], [0.292, 1.489, 17.122], [2.44, 2.21, 18.636], [2.277, 7.41, 18.97], [10.145, 2.674, 15.337], [5.635, 2.916, 13.959], [6.837, 8.503, 15.853], [6.669, 0.77, 13.852], [4.181, 9.278, 15.343], [10.006, 8.64, 14.448], [1.945, 5.12, 17.622], [9.234, 5.814, 17.922], [10.234, 6.786, 15.688], [7.324, 5.63, 15.772], [0.252, 7.503, 12.648], [7.511, 8.335, 18.995], [6.961, 6.091, 11.604], [8.984, 5.171, 14.268], [7.808, 6.943, 13.53], [9.66, 10.478, 15.414], [5.783, 6.891, 14.467], [1.643, 2.832, 14.19], [7.144, 6.726, 17.493]]}, "run_times": ["melt and quench of 2 cells with the learned potential PET-MAD, 64 runs (166 atoms): 2,301 to 6,951 s each on 4 vCPUs (AMD EPYC, Intel Xeon).", "r²SCAN relaxation in VASP, 128 runs (166 atoms): 1,410 to 22,341 s each on 16 vCPUs (AMD EPYC, Intel Xeon).", "HSE06 single point in VASP, 4 runs (166 atoms): 1,555 to 2,785 s each on 16 vCPUs (AMD EPYC, Intel Xeon)."]}